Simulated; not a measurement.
{"material": "amorphous Zn₅₆Ga₂₆Al₁₀In₈ oxide", "family": "amorphous oxide semiconductors", "design": {"base": "Zn", "second": "Al", "second_percent": 10, "third": "Ga", "third_percent": 26, "fourth": "In", "fourth_percent": 8}, "nominal_atomic_percent": {"Al": 4.5, "Ga": 11.71, "In": 3.6, "O": 54.95, "Zn": 25.23}, "method": "One cell of this glass, which learned potentials quenched from the melt and DFT then relaxed. One cell's values scatter about the glass's. Springs kept the hot anions from pairing. So fast a quench leaves more disorder than a real glass has, and the composition may really crystallise or unmix. VASP then calculated the cells in r²SCAN+rVV10 at one k-point, without spin. A cell counts as relaxed if no force is over 0.15 eV/Å. A learned potential proposes how the ions follow a strain or a field, and directions in which it slides are pinned. That can leave one cell's modulus a fifth too high. The moduli are Voigt's averages, an upper bound. Neighbours are counted within 1.32 times the cation's usual distance to its three nearest anions, and their means are over the cations. The mean bond length averages each kind of bond's median. The formation energy is from the elements' crystals and molecules, whose runs had their own cutoff and k-meshes, with no correction. The electrons' responses are plain r²SCAN's. ε∞ is from our DFT code, by perturbation theory on a 3×3×3 mesh, with the cells as VASP had relaxed them. The ions' part of κ is VASP's, with Born charges from a finite field at one k-point. The spectrum is VASP's, of independent electrons on a 3×3×3 mesh, with the empty bands raised by HSE06's shift. Tauc's line is fitted where α is 30,000 to 200,000 per cm, and no gap is given where it ends well below the cells' lowest transitions. The index is at 633 nm, from our DFT code's ε∞, with that spectrum's dispersion.", "check_against_measurements": {"summary": "Against measurements on dense films and bulk glasses of oxides and oxynitrides, this method's mean error, and its root-mean-square error in a change, were: density 1% low and 5% (45 cases); Young's modulus 18% low and 21% (29 cases); index 1% high and 3% (34 cases); dielectric constant κ 3% low and 37% (76 cases); Tauc gap 13% low and 23% (31 cases, and 1 with no value). Over amorphous materials of all sorts, they were 1% high and 2% for 50 bond lengths, and 1% high and 13% for 53 coordination numbers. No formation energy or thermal conductivity was compared. Those cases had ε∞ from VASP's finite field at one k-point, so the index and κ with our DFT code's ε∞ haven't been compared with measurements.", "properties": {"density": {"bar": "met", "least_change_taken_as_resolved": "12%"}, "Young's modulus": {"bar": "missed, with an error in a change of 21% (23% among films), against a bar of 11% and 64% for predicting no change", "least_change_taken_as_resolved": "26%"}, "refractive index": {"bar": "missed, with an error in a change of 4.1% among films, against a bar of 3.5% and 19% for predicting no change", "least_change_taken_as_resolved": "7%"}, "dielectric constant κ": {"bar": "missed, with an error in a change of 37% (45% among films), against a bar of 15% and 90% for predicting no change", "least_change_taken_as_resolved": "57%"}, "mean bond length": {"bar": "missed, with an error in a change of 2.7% among films, against a bar of 2% and 22% for predicting no change", "least_change_taken_as_resolved": "4%"}, "mean coordination number": {"bar": "missed, with an error in a change of 13% (15% among films), against a bar of 10% and 69% for predicting no change", "least_change_taken_as_resolved": "17%"}}}, "atoms_in_the_cell": {"Al": 5, "Ga": 12, "In": 3, "O": 56, "Zn": 26}, "density_g_per_cm3": 5.305, "youngs_modulus_gpa": 87.081, "mean_coordination": 4.478, "mean_bond_length_angstrom": 1.963, "formation_energy_ev_per_atom": -1.885, "static_dielectric_constant": 15.619, "refractive_index": 1.995, "bulk_modulus_gpa": 85.901, "shear_modulus_gpa": 32.712, "electronic_dielectric_constant": 3.821, "hse06_gap_between_levels_at_gamma_ev": 2.799, "failures": [], "structure_from_the_learned_potential": {"cubic_cell_side_angstrom": 10.741, "positions_angstrom": {"Al": [[7.878, 0.027, 3.47], [0.532, 3.578, 7.339], [2.954, 8.602, 5.51], [7.153, 5.327, 4.999], [6.814, 10.167, 5.973]], "Ga": [[8.28, 4.16, 7.863], [4.144, 0.633, 9.635], [10.295, 6.592, 9.174], [1.174, 5.077, 3.03], [0.866, 10.711, 10.347], [8.08, 7.308, 6.94], [2.304, 0.582, 7.15], [3.439, 6.67, 2.942], [6.091, 5.331, 1.583], [5.318, 5.065, 7.371], [0.23, 6.564, 5.549], [8.901, 1.811, 10.673]], "In": [[2.533, 8.559, 9.384], [8.317, 9.449, 9.609], [10.251, 9.302, 4.431]], "O": [[3.718, 1.599, 8.087], [2.918, 5.054, 3.759], [8.892, 5.267, 9.216], [2.568, 0.956, 10.553], [7.446, 9.284, 2.534], [9.299, 10.632, 8.264], [7.058, 6.935, 4.333], [0.38, 10.468, 5.86], [3.429, 1.302, 2.665], [3.11, 3.897, 0.139], [1.399, 7.917, 5.097], [7.79, 3.937, 4.228], [3.999, 8.038, 4.101], [9.594, 0.356, 2.956], [9.093, 7.814, 8.447], [1.902, 9.284, 0.573], [4.832, 9.767, 1.422], [10.483, 5.548, 4.107], [7.913, 0.265, 0.249], [9.556, 3.154, 6.873], [0.87, 5.204, 6.647], [7.819, 5.998, 1.53], [4.959, 6.765, 1.872], [8.6, 3.062, 1.29], [6.773, 8.16, 10.092], [3.746, 7.591, 6.779], [3.687, 4.784, 8.141], [5.638, 10.179, 4.686], [1.398, 2.155, 6.77], [4.015, 7.196, 9.855], [3.105, 10.336, 5.824], [8.192, 2.575, 9.172], [0.196, 2.755, 3.996], [5.397, 3.863, 2.459], [6.735, 1.176, 2.864], [5.991, 4.857, 10.498], [10.635, 1.375, 0.337], [9.66, 7.842, 5.961], [8.326, 10.307, 5.098], [0.974, 3.776, 9.01], [0.387, 4.053, 1.718], [10.209, 9.29, 10.647], [10.717, 6.214, 0.162], [6.72, 0.752, 7.1], [1.42, 10.222, 8.487], [8.219, 5.492, 6.43], [6.683, 8.564, 6.72], [5.28, 1.72, 10.656], [6.34, 6.438, 8.024], [4.451, 2.406, 5.31], [1.148, 7.266, 8.446], [5.429, 5.27, 5.524], [9.99, 8.247, 2.666], [6.397, 3.608, 7.769], [1.827, 6.635, 2.112], [4.352, 9.675, 9.062]], "Zn": [[8.174, 7.444, 2.813], [4.075, 5.355, 10.126], [6.355, 3.059, 9.765], [0.43, 1.428, 5.186], [3.039, 10.606, 1.503], [8.496, 1.4, 7.521], [4.257, 0.778, 4.344], [7.268, 6.288, 9.827], [5.343, 8.135, 8.328], [2.458, 6.142, 7.433], [1.2, 4.504, 0.048], [5.54, 9.049, 3.115], [0.587, 7.845, 1.219], [5.131, 8.188, 0.398], [2.78, 3.056, 9.037], [9.364, 4.906, 1.046], [10.432, 2.156, 2.223], [7.205, 2.971, 2.702], [6.195, 0.412, 1.168], [9.607, 3.875, 4.762], [9.291, 9.843, 1.507], [5.421, 7.411, 5.447], [4.367, 3.923, 4.273], [3.96, 2.675, 1.42], [10.516, 9.408, 7.428], [5.354, 2.038, 6.881]]}}, "structure_relaxed_by_dft": {"cubic_cell_side_angstrom": 10.699, "positions_angstrom": {"Al": [[7.805, 0.045, 3.474], [0.561, 3.568, 7.333], [2.944, 8.574, 5.507], [7.144, 5.288, 4.968], [6.783, 10.127, 5.957]], "Ga": [[8.256, 4.111, 7.842], [4.18, 0.611, 9.608], [10.239, 6.569, 9.114], [1.128, 4.957, 3.058], [0.824, 10.638, 10.274], [8.03, 7.264, 6.902], [2.336, 0.593, 7.113], [3.4, 6.615, 2.957], [6.058, 5.349, 1.563], [5.28, 5.044, 7.334], [0.213, 6.56, 5.516], [8.864, 1.811, 10.613]], "In": [[2.517, 8.5, 9.311], [8.256, 9.426, 9.525], [10.199, 9.324, 4.419]], "O": [[3.715, 1.587, 8.085], [2.876, 5.008, 3.803], [8.88, 5.198, 9.218], [2.538, 0.99, 10.454], [7.442, 9.255, 2.518], [9.307, 10.548, 8.182], [7.086, 6.902, 4.311], [0.438, 10.485, 5.797], [3.345, 1.308, 2.68], [3.077, 3.886, 0.211], [1.387, 7.915, 5.069], [7.771, 3.882, 4.222], [3.976, 7.985, 4.119], [9.527, 0.413, 2.938], [8.951, 7.723, 8.459], [1.892, 9.261, 0.558], [4.778, 9.74, 1.43], [10.381, 5.552, 4.084], [7.875, 0.26, 0.223], [9.549, 3.117, 6.823], [0.834, 5.19, 6.626], [7.795, 6.015, 1.464], [4.964, 6.801, 1.933], [8.517, 3.07, 1.242], [6.711, 8.152, 10.054], [3.701, 7.594, 6.812], [3.649, 4.759, 8.083], [5.672, 10.11, 4.615], [1.44, 2.173, 6.744], [3.938, 7.125, 9.856], [3.15, 10.301, 5.794], [8.164, 2.53, 9.088], [0.303, 2.853, 3.942], [5.363, 3.89, 2.468], [6.668, 1.188, 2.853], [5.965, 4.846, 10.447], [10.597, 1.365, 0.323], [9.631, 7.865, 5.979], [8.306, 10.311, 5.102], [0.934, 3.758, 9.021], [0.338, 4.039, 1.659], [10.145, 9.244, 10.577], [10.696, 6.238, 0.143], [6.694, 0.719, 7.116], [1.437, 10.177, 8.435], [8.213, 5.447, 6.4], [6.639, 8.524, 6.678], [5.258, 1.728, 10.647], [6.328, 6.406, 7.985], [4.496, 2.361, 5.28], [1.081, 7.303, 8.33], [5.416, 5.272, 5.483], [9.986, 8.258, 2.666], [6.366, 3.592, 7.733], [1.806, 6.536, 2.094], [4.347, 9.602, 9.066]], "Zn": [[8.2, 7.406, 2.79], [4.05, 5.258, 10.007], [6.34, 3.044, 9.73], [0.569, 1.487, 5.102], [2.99, 10.581, 1.503], [8.519, 1.361, 7.418], [4.283, 0.749, 4.296], [7.269, 6.29, 9.799], [5.325, 8.084, 8.298], [2.433, 6.104, 7.399], [1.238, 4.63, 0.066], [5.53, 8.915, 3.069], [0.607, 7.817, 1.238], [5.061, 8.166, 0.38], [2.575, 2.774, 9.293], [9.313, 4.888, 0.952], [10.397, 2.172, 2.202], [7.162, 2.973, 2.671], [6.175, 0.381, 1.166], [9.585, 3.85, 4.796], [9.244, 9.821, 1.488], [5.42, 7.389, 5.417], [4.34, 3.903, 4.305], [3.965, 2.699, 1.492], [10.545, 9.334, 7.356], [5.327, 2.028, 6.902]]}}, "run_times": ["r²SCAN response to a field in our DFT code, 4 runs (100 to 102 atoms): 24 to 34 s each on one H100."]}